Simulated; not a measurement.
{"material": "Si₀.₇₁₈₇₅Ge₀.₂₈₁₂₅/Si₀.₉₆₈₇₅Ge₀.₀₃₁₂₅ on Si(001)", "family": "junctions of silicon, germanium and tin", "design": {"substrate": "Si", "face": "001", "first": "Si0.71875Ge0.28125", "second": "Si0.96875Ge0.03125"}, "junction": "Si₀.₇₁₈₇₅Ge₀.₂₈₁₂₅/Si₀.₉₆₈₇₅Ge₀.₀₃₁₂₅ on Si(001)", "substrate": "Si", "face": "001", "method": "VASP. Each layer is strained to the substrate's lattice and relaxed in r²SCAN+rVV10. Its band edges are HSE06's, plus the shift that spin–orbit coupling gives the valence edge in r²SCAN. A superlattice of the two, relaxed in r²SCAN, lines them up. An alloy's conduction edge is the centre of its lowest unfolded valley. Its valence edge comes from the centre of its cell's three top levels, split again by the standard three-band formula, with its parents' calculated splitting under this strain and the cell's own strength of spin–orbit coupling.", "check_against_measurements": {"summary": "Against 19 measured junctions on (001), the barrier for holes missed by 0.10 eV on average, which passed narrowly. Most were measured by only one laboratory each, 17 have pure silicon as one side, and only three differ in tin, by up to 10%. The four barriers for electrons all join silicon to alloys with at most 35% germanium, so those in germanium-rich or tin alloys are unchecked, as are junctions of germanium with its tin alloys, the (110) face and the gaps.", "properties": {"barrier for holes": {"bar": "met", "least_change_taken_as_resolved": "0.2 eV"}, "barrier for electrons": {"bar": "missed, with only four measured junctions against the six needed, though those were 0.05 eV off on average", "least_change_taken_as_resolved": "0.2 eV"}}}, "limits": "The atoms are at rest and the interfaces abrupt. Each layer is taken as coherent and uniform, whether or not it could be grown so. This method's gaps are mostly too small, by up to about 0.3 eV in cubic III–V compounds, 0.5 in cubic II–VI ones and 0.9 in ZnO, so it can close a narrow gap that is really open. Against the centre of the top levels in cells of 256 atoms, in r²SCAN without spin–orbit coupling, an alloy's valence edge was mostly within 0.04 eV, but up to 0.12 too low in alloys of very unlike anions, whose highest, partly localised level lay up to 0.18 above it. The small cell also mixes the valleys, so the conduction edge can lie 0.3 eV above the cell's lowest level, and is then uncertain by about 0.1.", "definition": "A barrier is the step in energy that a carrier meets in passing from the first layer into the second, as the mean of the superlattice's two interfaces. For electrons it is the second layer's conduction edge less the first's, and for holes the first layer's valence edge less the second's.", "barriers_eV": {"HSE06": {"electrons": -0.081, "holes": 0.24}, "HSE06 with spin–orbit coupling": {"electrons": -0.081, "holes": 0.263}}, "alignment_as_calculated": "of type II, with electrons in the second layer and holes in the first, whose edges lie 0.83 eV apart, though its smaller barrier is near enough to zero for the method's error to change the type", "first_layer": {"material": "Si0.71875Ge0.28125", "cell": "one special quasirandom structure of 32 atoms", "unstrained_a_by_Vegards_law_A": 5.493, "mean_strain_in_plane_percent": -1.11, "strain_along_growth_axis_percent": 0.62, "mean_tensile_stress_in_plane_GPa": -1.8, "mean_bond_lengths_A": {"Ge–Ge": 2.413, "Si–Ge": 2.383, "Si–Si": 2.345}, "band_gap_eV": {"HSE06": 0.957, "HSE06 with spin–orbit coupling": 0.915}, "HSE06_valleys_above_conduction_edge_eV": {"Δ": [0.0, 0.0, 0.14], "X": [0.11, 0.12, 0.22], "L": [0.84, 0.84, 0.83, 0.84], "Γ": [2.12]}, "splitting_of_top_two_valence_bands_from_its_parents_under_this_strain_eV": 0.059, "small_cells_own_highest_level_above_the_valence_edge_eV": -0.001, "structure_before_relaxing": {"cell_A": [[7.682, 0.0, 0.0], [0.0, 7.682, 0.0], [0.0, 0.0, 11.102]], "symbols": ["Si", "Si", "Si", "Si", "Ge", "Si", "Si", "Ge", "Si", "Si", "Si", "Si", "Si", "Ge", "Si", "Si", "Ge", "Si", "Si", "Si", "Ge", "Ge", "Ge", "Si", "Si", "Si", "Ge", "Si", "Si", "Si", "Ge", "Si"], "positions_A": [[0.0, 0.0, 0.694], [1.92, 0.0, 2.082], [1.92, 1.92, 3.469], [0.0, 1.92, 4.857], [0.0, 0.0, 6.245], [1.92, 0.0, 7.633], [1.92, 1.92, 9.02], [0.0, 1.92, 10.408], [0.0, 3.841, 0.694], [1.92, 3.841, 2.082], [1.92, 5.762, 3.469], [0.0, 5.762, 4.857], [0.0, 3.841, 6.245], [1.92, 3.841, 7.633], [1.92, 5.762, 9.02], [0.0, 5.762, 10.408], [3.841, 0.0, 0.694], [5.762, 0.0, 2.082], [5.762, 1.92, 3.469], [3.841, 1.92, 4.857], [3.841, 0.0, 6.245], [5.762, 0.0, 7.633], [5.762, 1.92, 9.02], [3.841, 1.92, 10.408], [3.841, 3.841, 0.694], [5.762, 3.841, 2.082], [5.762, 5.762, 3.469], [3.841, 5.762, 4.857], [3.841, 3.841, 6.245], [5.762, 3.841, 7.633], [5.762, 5.762, 9.02], [3.841, 5.762, 10.408]]}, "structure_after_relaxing": {"cell_A": [[7.682, 0.0, 0.0], [0.0, 7.682, 0.0], [0.0, 0.0, 11.054]], "symbols": ["Si", "Si", "Si", "Si", "Ge", "Si", "Si", "Ge", "Si", "Si", "Si", "Si", "Si", "Ge", "Si", "Si", "Ge", "Si", "Si", "Si", "Ge", "Ge", "Ge", "Si", "Si", "Si", "Ge", "Si", "Si", "Si", "Ge", "Si"], "positions_A": [[0.007, -0.021, 0.724], [1.901, -0.003, 2.109], [1.917, 1.935, 3.444], [0.004, 1.948, 4.805], [0.039, 0.004, 6.192], [1.925, -0.0, 7.642], [1.941, 1.909, 8.986], [0.03, 1.923, 10.395], [0.013, 3.861, 0.721], [1.923, 3.844, 2.078], [1.92, 5.747, 3.449], [0.027, 5.734, 4.826], [-0.011, 3.838, 6.192], [1.921, 3.841, 7.594], [1.917, 5.773, 9.008], [0.024, 5.757, 10.4], [3.834, 0.003, 0.701], [5.781, 0.02, 2.078], [5.765, 1.928, 3.442], [3.837, 1.945, 4.799], [3.803, -0.0, 6.186], [5.758, -0.005, 7.594], [5.74, 1.959, 8.985], [3.813, 1.948, 10.373], [3.826, 3.839, 0.7], [5.758, 3.822, 2.047], [5.761, 5.755, 3.449], [3.814, 5.737, 4.82], [3.853, 3.841, 6.186], [5.762, 3.846, 7.546], [5.765, 5.723, 9.008], [3.817, 5.735, 10.378]]}}, "second_layer": {"material": "Si0.96875Ge0.03125", "cell": "one special quasirandom structure of 32 atoms", "unstrained_a_by_Vegards_law_A": 5.439, "mean_strain_in_plane_percent": -0.13, "strain_along_growth_axis_percent": 0.04, "mean_tensile_stress_in_plane_GPa": -0.2, "mean_bond_lengths_A": {"Si–Ge": 2.384, "Si–Si": 2.351}, "band_gap_eV": {"HSE06": 1.116, "HSE06 with spin–orbit coupling": 1.097}, "HSE06_valleys_above_conduction_edge_eV": {"Δ": [0.0, 0.0, 0.01], "X": [0.12, 0.12, 0.14], "L": [1.07, 1.07, 1.07, 1.07], "Γ": [2.16]}, "splitting_of_top_two_valence_bands_from_its_parents_under_this_strain_eV": 0.011, "small_cells_own_highest_level_above_the_valence_edge_eV": -0.001, "structure_before_relaxing": {"cell_A": [[7.682, 0.0, 0.0], [0.0, 7.682, 0.0], [0.0, 0.0, 10.891]], "symbols": ["Si", "Si", "Si", "Si", "Si", "Si", "Si", "Si", "Si", "Si", "Si", "Si", "Si", "Si", "Si", "Si", "Si", "Si", "Si", "Si", "Si", "Si", "Si", "Si", "Si", "Si", "Si", "Si", "Si", "Ge", "Si", "Si"], "positions_A": [[0.0, 0.0, 0.681], [1.92, 0.0, 2.042], [1.92, 1.92, 3.403], [0.0, 1.92, 4.765], [0.0, 0.0, 6.126], [1.92, 0.0, 7.488], [1.92, 1.92, 8.849], [0.0, 1.92, 10.21], [0.0, 3.841, 0.681], [1.92, 3.841, 2.042], [1.92, 5.762, 3.403], [0.0, 5.762, 4.765], [0.0, 3.841, 6.126], [1.92, 3.841, 7.488], [1.92, 5.762, 8.849], [0.0, 5.762, 10.21], [3.841, 0.0, 0.681], [5.762, 0.0, 2.042], [5.762, 1.92, 3.403], [3.841, 1.92, 4.765], [3.841, 0.0, 6.126], [5.762, 0.0, 7.488], [5.762, 1.92, 8.849], [3.841, 1.92, 10.21], [3.841, 3.841, 0.681], [5.762, 3.841, 2.042], [5.762, 5.762, 3.403], [3.841, 5.762, 4.765], [3.841, 3.841, 6.126], [5.762, 3.841, 7.488], [5.762, 5.762, 8.849], [3.841, 5.762, 10.21]]}, "structure_after_relaxing": {"cell_A": [[7.682, 0.0, 0.0], [0.0, 7.682, 0.0], [0.0, 0.0, 10.882]], "symbols": ["Si", "Si", "Si", "Si", "Si", "Si", "Si", "Si", "Si", "Si", "Si", "Si", "Si", "Si", "Si", "Si", "Si", "Si", "Si", "Si", "Si", "Si", "Si", "Si", "Si", "Si", "Si", "Si", "Si", "Ge", "Si", "Si"], "positions_A": [[0.003, 0.0, 0.685], [1.92, 0.0, 2.04], [1.92, 1.917, 3.396], [0.004, 1.917, 4.756], [0.001, -0.0, 6.122], [1.92, 0.0, 7.482], [1.92, 1.92, 8.841], [0.004, 1.917, 10.207], [-0.0, 3.841, 0.68], [1.92, 3.841, 2.04], [1.92, 5.765, 3.396], [0.004, 5.765, 4.756], [0.024, 3.841, 6.102], [1.92, 3.841, 7.481], [1.92, 5.762, 8.841], [0.004, 5.765, 10.207], [3.838, 0.0, 0.685], [5.762, 0.0, 2.041], [5.762, 1.921, 3.401], [3.837, 1.917, 4.756], [3.84, -0.0, 6.122], [5.762, -0.0, 7.483], [5.762, 1.897, 8.862], [3.837, 1.917, 10.207], [3.841, 3.841, 0.68], [5.762, 3.841, 2.04], [5.762, 5.761, 3.401], [3.837, 5.765, 4.756], [3.817, 3.841, 6.102], [5.762, 3.841, 7.482], [5.762, 5.785, 8.862], [3.837, 5.765, 10.207]]}}, "superlattice_before_relaxing": {"cell_A": [[7.682, 0.0, 0.0], [0.0, 7.682, 0.0], [0.0, 0.0, 32.904]], "symbols": ["Si", "Si", "Si", "Si", "Ge", "Si", "Si", "Ge", "Si", "Si", "Si", "Si", "Si", "Ge", "Si", "Si", "Ge", "Si", "Si", "Si", "Ge", "Ge", "Ge", "Si", "Si", "Si", "Ge", "Si", "Si", "Si", "Ge", "Si", "Si", "Si", "Si", "Si", "Si", "Si", "Si", "Si", "Ge", "Si", "Si", "Si", "Si", "Si", "Ge", "Si", "Si", "Si", "Si", "Si", "Si", "Si", "Si", "Si", "Si", "Si", "Si", "Si", "Si", "Si", "Si", "Si", "Si", "Si", "Si", "Si", "Si", "Si", "Si", "Si", "Si", "Si", "Si", "Si", "Si", "Ge", "Si", "Si", "Si", "Si", "Si", "Si", "Si", "Si", "Si", "Si", "Si", "Si", "Si", "Si", "Si", "Si", "Si", "Si"], "positions_A": [[0.007, 7.661, 0.724], [1.901, 7.679, 2.109], [1.917, 1.935, 3.444], [0.004, 1.948, 4.805], [0.039, 0.004, 6.192], [1.925, 7.682, 7.642], [1.941, 1.909, 8.986], [0.03, 1.923, 10.395], [0.013, 3.861, 0.721], [1.923, 3.844, 2.078], [1.92, 5.747, 3.449], [0.027, 5.734, 4.826], [7.671, 3.838, 6.192], [1.921, 3.841, 7.594], [1.917, 5.773, 9.008], [0.024, 5.757, 10.4], [3.834, 0.003, 0.701], [5.781, 0.02, 2.078], [5.765, 1.928, 3.442], [3.837, 1.945, 4.799], [3.803, 7.682, 6.186], [5.758, 7.677, 7.594], [5.74, 1.959, 8.985], [3.813, 1.948, 10.373], [3.826, 3.839, 0.7], [5.758, 3.822, 2.047], [5.761, 5.755, 3.449], [3.814, 5.737, 4.82], [3.853, 3.841, 6.186], [5.762, 3.846, 7.546], [5.765, 5.723, 9.008], [3.817, 5.735, 10.378], [0.007, 7.661, 11.777], [1.901, 7.679, 13.162], [1.917, 1.935, 14.497], [0.004, 1.948, 15.859], [0.013, 3.861, 11.775], [1.923, 3.844, 13.131], [1.92, 5.747, 14.503], [0.027, 5.734, 15.879], [3.834, 0.003, 11.755], [5.781, 0.02, 13.132], [5.765, 1.928, 14.496], [3.837, 1.945, 15.853], [3.826, 3.839, 11.754], [5.758, 3.822, 13.101], [5.761, 5.755, 14.503], [3.814, 5.737, 15.874], [0.003, 0.0, 17.266], [1.92, 0.0, 18.621], [1.92, 1.917, 19.976], [0.004, 1.917, 21.337], [0.001, 0.0, 22.703], [1.92, 0.0, 24.062], [1.92, 1.92, 25.422], [0.004, 1.917, 26.787], [7.682, 3.841, 17.26], [1.92, 3.841, 18.62], [1.92, 5.765, 19.976], [0.004, 5.765, 21.337], [0.024, 3.841, 22.682], [1.92, 3.841, 24.061], [1.92, 5.762, 25.422], [0.004, 5.765, 26.787], [3.838, 0.0, 17.266], [5.762, 0.0, 18.622], [5.762, 1.921, 19.982], [3.837, 1.917, 21.337], [3.84, 0.0, 22.703], [5.762, 7.682, 24.063], [5.762, 1.897, 25.442], [3.837, 1.917, 26.787], [3.841, 3.841, 17.26], [5.762, 3.841, 18.621], [5.762, 5.761, 19.982], [3.837, 5.765, 21.337], [3.817, 3.841, 22.682], [5.762, 3.841, 24.062], [5.762, 5.785, 25.442], [3.837, 5.765, 26.787], [0.003, 0.0, 28.148], [1.92, 0.0, 29.503], [1.92, 1.917, 30.858], [0.004, 1.917, 32.219], [7.682, 3.841, 28.143], [1.92, 3.841, 29.503], [1.92, 5.765, 30.858], [0.004, 5.765, 32.219], [3.838, 0.0, 28.148], [5.762, 0.0, 29.504], [5.762, 1.921, 30.864], [3.837, 1.917, 32.219], [3.841, 3.841, 28.143], [5.762, 3.841, 29.503], [5.762, 5.761, 30.864], [3.837, 5.765, 32.219]]}, "superlattice_after_relaxing": {"cell_A": [[7.682, 0.0, 0.0], [0.0, 7.682, 0.0], [0.0, 0.0, 32.904]], "symbols": ["Si", "Si", "Si", "Si", "Ge", "Si", "Si", "Ge", "Si", "Si", "Si", "Si", "Si", "Ge", "Si", "Si", "Ge", "Si", "Si", "Si", "Ge", "Ge", "Ge", "Si", "Si", "Si", "Ge", "Si", "Si", "Si", "Ge", "Si", "Si", "Si", "Si", "Si", "Si", "Si", "Si", "Si", "Ge", "Si", "Si", "Si", "Si", "Si", "Ge", "Si", "Si", "Si", "Si", "Si", "Si", "Si", "Si", "Si", "Si", "Si", "Si", "Si", "Si", "Si", "Si", "Si", "Si", "Si", "Si", "Si", "Si", "Si", "Si", "Si", "Si", "Si", "Si", "Si", "Si", "Ge", "Si", "Si", "Si", "Si", "Si", "Si", "Si", "Si", "Si", "Si", "Si", "Si", "Si", "Si", "Si", "Si", "Si", "Si"], "positions_A": [[0.005, 7.688, 0.701], [1.896, 7.684, 2.097], [1.917, 1.939, 3.433], [0.007, 1.95, 4.802], [0.042, 0.003, 6.191], [1.926, 7.681, 7.646], [1.942, 1.91, 8.991], [0.032, 1.926, 10.405], [-0.001, 3.836, 0.689], [1.919, 3.839, 2.047], [1.915, 5.743, 3.428], [0.031, 5.733, 4.821], [7.672, 3.838, 6.19], [1.922, 3.842, 7.595], [1.918, 5.772, 9.014], [0.026, 5.755, 10.409], [3.836, 0.005, 0.701], [5.786, 0.026, 2.073], [5.766, 1.927, 3.445], [3.834, 1.946, 4.796], [3.8, 7.68, 6.182], [5.758, 7.677, 7.594], [5.74, 1.962, 8.99], [3.812, 1.951, 10.382], [3.842, 3.836, 0.689], [5.763, 3.816, 2.046], [5.768, 5.756, 3.441], [3.81, 5.736, 4.805], [3.852, 3.844, 6.181], [5.762, 3.847, 7.544], [5.765, 5.72, 9.013], [3.816, 5.732, 10.387], [0.007, 7.66, 11.784], [1.901, 7.677, 13.169], [1.916, 1.921, 14.519], [-0.004, 1.926, 15.879], [0.018, 3.863, 11.794], [1.924, 3.845, 13.165], [1.922, 5.761, 14.531], [0.02, 5.756, 15.904], [3.835, 0.003, 11.761], [5.781, 0.019, 13.14], [5.766, 1.927, 14.503], [3.844, 1.92, 15.871], [3.821, 3.839, 11.771], [5.757, 3.822, 13.113], [5.759, 5.756, 14.516], [3.82, 5.762, 15.906], [-0.002, 0.005, 17.243], [1.92, 0.007, 18.6], [1.92, 1.914, 19.972], [0.002, 1.916, 21.331], [-0.0, -0.001, 22.697], [1.921, -0.0, 24.058], [1.921, 1.919, 25.419], [0.004, 1.914, 26.787], [7.684, 3.836, 17.255], [1.922, 3.834, 18.615], [1.921, 5.768, 19.959], [0.004, 5.766, 21.325], [0.024, 3.842, 22.675], [1.921, 3.841, 24.057], [1.921, 5.762, 25.419], [0.004, 5.767, 26.786], [3.842, 0.008, 17.245], [5.762, 0.001, 18.608], [5.761, 1.92, 19.972], [3.838, 1.915, 21.33], [3.841, -0.001, 22.697], [5.76, 7.681, 24.059], [5.76, 1.895, 25.441], [3.836, 1.916, 26.791], [3.838, 3.833, 17.248], [5.76, 3.839, 18.61], [5.761, 5.762, 19.969], [3.836, 5.767, 21.326], [3.817, 3.842, 22.675], [5.761, 3.842, 24.059], [5.76, 5.787, 25.442], [3.837, 5.766, 26.79], [0.006, -0.001, 28.154], [1.92, -0.003, 29.519], [1.916, 1.926, 30.863], [0.004, 1.919, 32.232], [7.681, 3.842, 28.137], [1.914, 3.844, 29.501], [1.916, 5.756, 30.875], [-0.002, 5.763, 32.243], [3.835, -0.001, 28.155], [5.762, -0.001, 29.509], [5.766, 1.922, 30.867], [3.837, 1.943, 32.211], [3.841, 3.842, 28.147], [5.767, 3.841, 29.504], [5.766, 5.76, 30.869], [3.843, 5.739, 32.221]]}, "run_times": ["r²SCAN+rVV10 relaxation of a strained layer in VASP, 2 runs (32 atoms): 702 to 1,381 s each on 16 vCPUs (AMD EPYC, Intel Xeon).", "r²SCAN and HSE06 levels of a strained layer in VASP, 2 runs (32 atoms): 730 to 746 s each on 16 vCPUs (AMD EPYC).", "r²SCAN levels of a strained layer, without and with spin–orbit coupling, in VASP, 2 runs (32 atoms): 376 to 443 s each on 16 vCPUs (AMD EPYC).", "r²SCAN relaxation of the superlattice in VASP (96 atoms): 566 s on 60 vCPUs (AMD EPYC)."]}